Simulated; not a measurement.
{"step": "CNH2* → CNH* + H*", "face": "Ru(10-11)", "about": "Part of a network of reactions for the thermal atomic layer deposition of Ru on itself. The slab was cut from the crystal at rev-vdW-DF2's lattice (a = 2.711, c = 4.276 Å), and is 6.5 Å thick, with its lowest 50% of atoms held. In rev-vdW-DF2 its surface energy is 10% above that of the lowest face that was tried, (0001). In rev-vdW-DF2's tests of this slab with Cl, CO and an adatom, a finer k-mesh than the energies' moved an energy of adsorption by up to 0.02 eV (1.0%), a wider cell (where the site was the same) by 0.008 eV (0.4%), and more held layers by 0.09 eV (4.8%), where the percentages are of those energies' mean size.", "method": "Plane-wave PAW DFT in our DFT code. rev-vdW-DF2 made the structures and vibrations, from starts that learned potentials proposed, and r²SCAN+rVV10, optB88-vdW and RPBE are single points on those structures. optB88-vdW is close kin to rev-vdW-DF2, so their agreement shows little, and RPBE has no dispersion, so it binds large fragments too weakly. A star marks what is adsorbed. Each fragment is alone in its cell on a clean face, where a film that grows is crowded and rough. Energies are electronic, with no zero-point energy unless they say so. The slab is Ru56, with its lowest 28 atoms held, in a cell of 0.93 nm² by 22.5 Å, with a dipole correction. Its k-mesh is 2×2 shifted for structures and 3×3 for energies, which are extrapolated from a Gaussian smearing of 0.2 eV. Each energy had a search for lower electronic states. rev-vdW-DF2's also tested for a magnet, and the other methods have spin only where it found one. Wavenumbers are with the slab held still, so by the reduced mass the stretch of a bond to one of its atoms is too low, by up to about half where that atom is much the lighter. Reactants and products are each at their lowest found, and apart, from runs that aren't among those timed here. Atoms count as bonded within 1.22 times the sum of their covalent radii plus 0.1 Å, and hollows of different stacking aren't told apart.", "search": "The learned potential PET-MAD began 18 scans and 40 guesses with the bonds half made, and refined the lowest, which it also tried at 24 other places. Another learned potential climbed from 32 copies of the lowest tops. DFT tried 3 of the lowest paths, and a lower one may exist. Moves between sites and conformers are taken to be faster than the step. One calculator jumped between all these structures, which is the likely cause of any warning on its trajectory's energy.", "known_errors": ["Against 15 barriers of small molecules on Ru, Rh, Ir and NiAl, derived from measurements (three are those of functionals that match molecular beams, one of them RPBE), the mean absolute error was 0.41 eV (46% of the mean size) in rev-vdW-DF2, 0.50 (55%) in r²SCAN+rVV10, 0.35 (39%) in optB88-vdW and 0.16 (18%) in RPBE. On average rev-vdW-DF2 put the 7 from the gas 0.56 eV (77%) too low, the 5 splittings on the surface 0.29 eV (31%) too low and the 3 recombinations 0.28 eV (22%) too high. In rev-vdW-DF2, 29 differences between them of over 0.2 eV (0.87 on average) were 58% off, and 86% had the right sign. So rev-vdW-DF2 missed our pass mark (0.2 eV and 25%, with differences under 50% off and 85% right in sign). RPBE met it. Trends between faces are barely tested. No measured case had a halogen, a precursor or a large ligand, or was on Mo or a silicide.", "A random 162 steps were searched again on PET-MAD alone, about three times as hard and from another seed. In rev-vdW-DF2 its top was over 0.1 eV lower (about 14% of a typical barrier) in 24, and that much higher in 11. Only 10 of the lower ones were converged saddles that lead to the products, and those were at most 0.5 eV lower.", "As a test of the program alone, VASP made r²SCAN+rVV10 single points on the same structures for 1099 steps of smaller fragments without spin. Its barriers differed from our DFT code's by a mean 0.004 eV (0.6% of their mean size), and by at most 0.03."], "outcome": "The top is a saddle that was converged on DFT's forces, with a negative curvature along its mode. DFT relaxations from its two sides gave the structures before and after it. Those could stop at 0.05 eV/Å, so either may be a shelf and no true minimum.", "top_above_the_reactants_eV": {"rev-vdW-DF2": 1.21, "r²SCAN+rVV10": 1.27, "optB88-vdW": 1.25, "RPBE": 1.27, "range": "0.06 eV, 5% of their mean size (0.06 eV without RPBE)"}, "reaction_energy_eV": {"rev-vdW-DF2": -0.2, "r²SCAN+rVV10": -0.29, "optB88-vdW": -0.16, "RPBE": -0.07, "range": "0.22 eV, 122% of their mean size (0.13 eV without RPBE)", "signs": "agree"}, "rates": {"about": "By transition-state theory, at kT/h over the highest in free energy of the top and the two sides, with no tunnelling, diffusion or count of equivalent paths. Where two fragments meet, a constant is per site, and is to be multiplied by both coverages. The adsorbate's atoms vibrate harmonically on a rigid slab, with imaginary modes and those under 50 cm⁻¹ raised to that, which understates the entropy of what is loosely bound.", "°C": [200, 300, 400], "forward": {"rev-vdW-DF2_zero_point_change_to_the_top_eV": -0.26, "rev-vdW-DF2_prefactor_over_the_top_at_300_°C_per_s": "1.6e+13", "log10_rate_constant_per_s": {"rev-vdW-DF2": [3.0, 4.9, 6.2], "r²SCAN+rVV10": [2.4, 4.4, 5.8], "optB88-vdW": [2.5, 4.5, 5.9], "RPBE": [2.4, 4.3, 5.7], "range": [0.6, 0.6, 0.5], "range_without_RPBE": [0.6, 0.5, 0.4]}}, "backward": {"rev-vdW-DF2_zero_point_change_to_the_top_eV": -0.09, "rev-vdW-DF2_prefactor_over_the_top_at_300_°C_per_s": "2.9e+13", "log10_rate_constant_per_s": {"rev-vdW-DF2": [-0.7, 1.9, 3.7], "r²SCAN+rVV10": [-2.2, 0.6, 2.6], "optB88-vdW": [-0.7, 1.9, 3.7], "RPBE": [0.1, 2.5, 4.2], "range": [2.3, 1.9, 1.6], "range_without_RPBE": [1.5, 1.3, 1.1]}}}, "in_rev-vdW-DF2": {"apart": {"CNH2*": "C to 4 Ru; N to 1 Ru", "CNH*": "C to 4 Ru; N to 2 Ru", "H*": "H to 3 Ru"}, "along_the_path": {"before": {"eV_against_the_top_on_the_structures_mesh": -1.1, "parting_N2–H3_Å": 1.02, "bonded": "C to 4 Ru; N to 1 Ru"}, "top": {"eV_against_the_top_on_the_structures_mesh": 0.0, "parting_N2–H3_Å": 1.46, "bonded": "C to 4 Ru; N to 1 Ru; H to 2 Ru"}, "after": {"eV_against_the_top_on_the_structures_mesh": -1.29, "parting_N2–H3_Å": 2.77, "bonded": "C to 4 Ru; N to 2 Ru; H to 3 Ru"}}, "at_the_top": {"bonds_to_the_slab_Å": {"C1–Ru(s)": [2.12, 2.15, 2.16, 2.16], "N2–Ru(s)": [2.28], "H3–Ru(s)": [1.93, 2.01]}, "own_bonds_Å": {"C1–N2": 1.36, "N2–H4": 1.03}, "bader_charge_e": -0.6, "bader_charges_e": {"C1": -0.07, "N2": -1.02, "H3": 0.1, "H4": 0.39}, "work_function_eV": {"clean": 5.2, "with_it": 4.94}, "d_band_centre_of_the_bonded_atoms_when_clean_eV": -1.38, "largest_move_of_a_slab_atom_Å": 0.07, "wavenumbers_cm-1": "1322i 149 210 288 325 415 471 572 1004 1043 1194 3280", "structure_Å": "C1 0.00 0.00 0.86; N2 0.78 -0.53 1.84; H3 2.16 -0.50 1.34; H4 0.41 -1.27 2.45; Ru(s) 1.23 1.38 -0.26; Ru(s) 1.25 -1.36 -0.23; Ru(s) -1.42 1.37 0.07; Ru(s) -1.44 -1.37 0.02; Ru(s) 3.50 -0.01 0.05"}}, "run_times": ["a search for a fragment's poses with the learned potential PET-MAD (60 atoms): 174 s on 16 vCPUs (Intel Xeon).", "a search for a step's saddles with the learned potential PET-MAD (60 atoms): 704 s on 16 vCPUs (Intel Xeon).", "rev-vdW-DF2 search for a saddle and its ends in our DFT code, with the learned potential PET-MAD choosing the steps (60 atoms): 606 s on 16 vCPUs (Intel Xeon).", "rev-vdW-DF2 relaxation of a slab in our DFT code (56 atoms): 27 s on 16 vCPUs (AMD EPYC).", "rev-vdW-DF2 single point on a slab in our DFT code, with a search for lower electronic states, 3 runs (56 to 60 atoms): 19 to 218 s each on 16 vCPUs (AMD EPYC).", "r²SCAN+rVV10 single point on a slab in our DFT code, with a search for lower electronic states, 2 runs (56 to 60 atoms): 134 to 259 s each on 16 vCPUs (AMD EPYC, Intel Xeon).", "optB88-vdW single point on a slab in our DFT code, with a search for lower electronic states, 2 runs (56 to 60 atoms): 45 to 87 s each on 16 vCPUs (AMD EPYC, Intel Xeon).", "RPBE single point on a slab in our DFT code, with a search for lower electronic states, 2 runs (56 to 60 atoms): 39 to 65 s each on 16 vCPUs (Intel Xeon).", "searches for saddles and their ends with a learned potential, and not DFT (60 atoms): 14 s on one shared H100.", "rev-vdW-DF2 force constants of an adsorbate by finite differences in our DFT code (60 atoms): 237 s on 16 vCPUs (AMD EPYC)."]}